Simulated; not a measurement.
{"formula": "Sr3Rh3P", "space_group": "C2/m", "property": "Bader charges", "method": {"name": "r²SCAN, with Bader's analysis of the density", "program": "our DFT code", "known_error": "In our tests on over 100 crystals, our DFT code's and VASP's mean charges of an element differed by 0.01 e in the median, and by about 0.3 e at most, in perchlorates, where our DFT code's match a calculation with all the electrons."}, "notes": ["Sites are numbered by element in the order of the structure's list, and are given only where an element's atoms differ by 0.05 e or more.", "A Bader charge is not an oxidation state: in a salt it's usually smaller, and in an alloy it also counts how the atoms share the space.", "Our own script averages the atoms' charges, and gives any maximum of the density on a bond between two like atoms of a non-metal or metalloid to those atoms.", "Electrons between the atoms, as in an electride, count as an atom's unless the density has a maximum there."], "values": {"mean_charges_e": {"Sr": 1.28, "Rh": -1.09, "P": -0.57}, "charges_of_unlike_sites_e": {"Sr1": 1.34, "Sr2": 1.24, "Sr3": 1.25, "Rh1": -0.61, "Rh2": -1.4, "Rh3": -1.25}, "mean_basin_volumes_Å3": {"Sr": 21.0, "Rh": 29.4, "P": 19.7}}, "structure": {"cell": {"a": 11.19, "b": 4.373, "c": 14.829, "beta": 109.56}, "sites": [["Sr", "4i", 0.0152, 0, 0.3833], ["Sr", "4i", 0.1052, 0, 0.9257], ["Sr", "4i", 0.2392, 0, 0.2254], ["Rh", "4i", 0.292, 0, 0.4576], ["Rh", "4i", 0.4212, 0, 0.917], ["Rh", "4i", 0.4257, 0, 0.7481], ["P", "4i", 0.2645, 0, 0.6054]], "relaxed_in": "r²SCAN", "starting_structure": "a calculated one from the Alexandria database"}, "ground_state": {"method": "r²SCAN", "program": "our DFT code", "energy_above_hull_meV_per_atom": 35, "magnetic_order": "none"}, "run_times": {"this_property": ["Our DFT code, r²SCAN single point with Bader charges (14 atoms, 288 k-points): 27 s on 16 vCPUs (AMD EPYC)."]}}